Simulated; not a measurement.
{"film": "amorphous In–Zn oxide (In:Zn = 1:2)", "defect": "one added H", "series": "Added H atoms in amorphous In–Zn oxide (In:Zn = 1:2), from site to site", "method": "Plane-wave PAW DFT in our DFT code, at the one k-point (¼, ¼, ¼) and at the film's own fixed lattice. r²SCAN found the structures, with the middle of a smooth cutoff at 330 eV in the searches and then at 540 eV. HSE06, DD-PBE0 and HISS are single points at those structures, at 510 eV. DD-PBE0 has 1/ε∞ = 0.249 of exact exchange, by the film's calculated ε∞, and HISS is a double range-separated hybrid. An even number of electrons was relaxed without spin, and then tested for a lower magnetic state in r²SCAN, but in the hybrids only at saddles with a narrow gap. \"HSE06, relaxed\" is no single point, but has each structure converged again in HSE06. At each charge DFT relaxed starting structures about the site, and for a full shell that stayed there a learned potential proposed more. The lowest form at the site was taken, which needn't be the lowest in the cell. Where hops were searched, it then settled, step by step, into any lower minimum that it reaches with its electrons kept, either over less than 0.2 eV or, if that minimum is no hop away, by a way no higher than its lowest hop. Values are for the settled form unless they say otherwise. H was searched throughout one sphere, of radius 3.5 Å about an O, so its forms lie at different places. At +1 it's a hydroxyl. At −1 it was searched as H⁻ on metal, and separately as a hydroxyl beside two electrons that metals trap within 4.2 Å of the H, and a level takes the lower of those in each method unless it says otherwise. That second search mostly began by drawing two metals together as the O between them made way. It had no learned potential, hops or settling, so how fast its form arises is unknown, and charge 0 wasn't started from it. A hop moves an O or H by over 1.5 Å to another site, or changes what an H is bonded to. It keeps any trapped electrons at every minimum and saddle on its way, and in r²SCAN has a barrier back of at least 0.15 eV. Its barrier is r²SCAN's highest saddle over the start, with no zero-point energy or correction for images. Where it has several, those within 0.1 eV of that one were tested too, and some lower ones, as where its prefactor is large. Its rate adds the waiting time over any of them that lengthens the wait by a quarter or more in some method. An untested one may still be the slowest. A rate is along that one way, and counts no time in any minimum but the start. A hop's end may fall further. A single hop may be undone, so these aren't the activation energies of diffusion. Climbing-image nudged elastic bands (NEBs) ran towards the likeliest neighbouring minima. A saddle was sought at each hump, and any that converged was relaxed down both sides, until saddles, or NEBs with no hump, joined the two ends, or a few rounds had run. The lowest hops found are given, with each sort of end in turn. Rates are from harmonic transition-state theory with quantum modes and no thermal expansion, times Skodje and Truhlar's tunnelling factor for a parabolic barrier. A prefactor is one saddle's rate divided by exp(−barrier/kT), so it includes the zero-point energy, which the barrier leaves out. Every method's rate has r²SCAN's prefactor, in which any other mode within 15 cm⁻¹ of zero counts as 15. The modes are the whole cell's, at the lower cutoff. Structures and charges are r²SCAN's. In, Ga and Zn count as bonded to O within 2.65, 2.35 and 2.5 Å, and to H within 2.45, 2.2 and 2.25. A bond to O is broken or made if it passes that by 0.15 Å on both sides. Coordinates are in Å from the O, the vacant site, the H or the middle of two H.", "film's_making": "The film is modelled by 7 cubic, periodic and stoichiometric cells of 156 atoms, with no surface and no hydrogen of their own. A learned potential cooled each from a melt, at 10 K/ps from 1,900 to 700 K, at no pressure. 1 more of this film's cells was dropped for beginning to crystallise. r²SCAN relaxed the cells to zero pressure, though a cube keeps a shear stress of about 1 GPa, and aged them: it put a vacancy (neutral, and +2) or a proton at each O, or a hydride beside each metal atom, relaxed, undid that and relaxed again, and kept any form that was over 0.04 eV lower with no O–O or metal–metal bond. A wider search can still find lower ones. A sputtered or ALD film isn't made so, and its structure may differ.", "known_errors": "At 34 sites r²SCAN's search was repeated with twice the effort and another seed. Of their 50 lowest barriers, 37 stayed within 0.05 eV. The rest moved by a median of 24%, and three several-fold, mostly as the defect began in another form. At the full cutoff and with opposite finite differences, 12 hops' r²SCAN prefactors moved by 0.08 of a decade (root mean square; 20%), but the harmonic approximation itself wasn't tested. Converged again in cells eight times as large, in r²SCAN at the lower cutoff, 61 barriers moved by 0.10 eV (root mean square; 12% of their mean), and most where the defect rearranges the film widely. Nine more had saddles whose filled level lay over r²SCAN's conduction edge or within 0.3 eV of it, and at least four of those ionised. Even with their electrons kept at the defect, the nine fell by 25% on average (17% in HSE06 at those structures), and two by over 75%. At the same structures, 31 r²SCAN barriers differed in VASP by 0.05 eV (root mean square; 6%). Against the RPA at the same structures, 36 barriers of defects with H were on average 12% lower in r²SCAN, and 7 to 8% in HSE06 and DD-PBE0, while HISS's scattered by 12%. For 24 of bare vacancies, the root mean square difference was 5% in HSE06 and DD-PBE0, 10% in r²SCAN and 14% in HISS. ", "lab_check": "We found no measurement of single hops in a film, or of H⁻'s, so only H⁺'s long-range diffusion was tested. For H⁺ in crystalline In₂O₃, HSE06's diffusivity at 450 °C was 6 times the measured one, within our bar of 30 times, but its activation energy was 44% (0.21 eV) too high, which misses our bar of 25%. In amorphous InGaZnO₄, HSE06's diffusivity (a geometric mean of eight cells) was off from four measured ones by a factor of 12 (from the logarithms' root mean square), within the bar of 30, being about 12 times too low at 100 °C and 19 times too high at 400. Its activation energy was 54% (0.44 eV) over the slope through those four, which misses the bar of 25%, and the other methods' were 46 to 68% over. The search was widened after the first comparison, in which HSE06 had a factor of 14 and 61%. The four are from one study, by way of a later paper's figure, of films rich in H whose ratio we took to be 1:1:1, and don't lie on one line: deuterium's slope up to 200 °C is 0.89 eV, and H's from 300 °C is 1.29. In crystalline ZnO, where we set no bar as measured slopes disagree, HSE06's diffusivity at 300 °C was about 85 times two measured ones, which traps may lower. Models of films' anneals and transistors' drift that were built on like calculations have missed their tests against measurements.", "cell": {"atoms": "In24 Zn48 O84", "side_Å": 12.48, "film's_density_g/cm³": 6.17}, "site": "cell 4, site 141, an O that was chosen at random, apart from its cell's others", "charges": [{"charge": "+1", "start": {"hydrogen_is": "a hydroxyl", "hydrogen": [{"nearest_O_Å": 1.005, "next_O_Å": 1.61, "between_those_O_Å": 2.61, "nearest_O's_metals": "In at 2.15 Å (6 O), In at 2.16 Å (5 O)", "Bader_charge_e": 0.61}]}, "search": "31 relaxations at neighbouring places, 65 NEBs and 65 saddles, after pooling with another search in this cell", "hops": [{"hop": "the proton moves to another O", "saddles_on_the_way": 4, "H_moves_Å": [4.53], "film's_change": {"furthest_move": "In by 1.05 Å", "move_over_0.5_Å": "1 In, 1 O and 1 Zn", "bonds_broken": "1 In–O and 2 Zn–O", "bonds_made": "2 In–O and 1 Zn–O"}, "saddle": {"its_unstable_mode_moves_most": "H", "hydrogen": [{"nearest_O_Å": 1.213, "next_O_Å": 1.27, "between_those_O_Å": 2.48, "nearest_O's_metals": "Zn at 2.00 Å (4 O), Zn at 2.03 Å (4 O), In at 2.25 Å (5 O)", "Bader_charge_e": 0.6}], "atoms_within_3.5_Å_of_the_moving_H_xyz": "H 0.00 0.00 0.00; O -1.08 0.54 -0.13; O 1.19 -0.42 0.13; Zn 1.55 0.83 -1.42; Zn -1.96 -1.21 0.27; In -0.30 2.39 0.89; O -1.12 -1.39 2.09; Zn 1.59 -2.11 -0.79; O 1.52 2.44 -0.17; Zn -1.91 1.29 -1.82; O 0.02 1.49 -2.55; Zn 0.24 -0.36 2.95; O 0.95 -1.33 -2.55; O -1.11 -2.78 -0.40; Zn 2.77 -0.46 1.41; O -0.26 1.62 2.81", "imaginary_wavenumber_cm⁻¹": 1024}, "end": {"hydrogen_is": "a hydroxyl", "hydrogen": [{"nearest_O_Å": 0.971, "next_O_Å": 2.15, "between_those_O_Å": 3.06, "nearest_O's_metals": "Zn at 2.01 Å (4 O), Zn at 2.06 Å (4 O), Zn at 2.09 Å (5 O)", "Bader_charge_e": 0.57}]}, "end_over_the_start_eV": {"r²SCAN": -0.01, "HSE06": -0.05, "DD-PBE0": -0.05, "HISS": -0.06, "HSE06, relaxed": -0.04}, "barrier_eV": {"r²SCAN": 0.82, "HSE06": 0.8, "DD-PBE0": 0.81, "HISS": 0.87, "HSE06, relaxed": 0.81}, "barrier's_range_across_methods": {"eV": 0.06, "percent_of_their_mean": 8}, "zero-point_change_eV": -0.13, "other_saddles_that_slow_it": [{"over_r²SCAN's_highest_eV": {"r²SCAN": 0.0, "HSE06": -0.03, "DD-PBE0": -0.03, "HISS": -0.04}, "imaginary_wavenumber_cm⁻¹": 729, "zero-point_change_eV": -0.1, "prefactor_THz": {"100 °C": 110.0, "250 °C": 46.0, "400 °C": 29.0}}, {"over_r²SCAN's_highest_eV": {"r²SCAN": -0.01, "HSE06": -0.04, "DD-PBE0": -0.04, "HISS": -0.09}, "imaginary_wavenumber_cm⁻¹": 132, "zero-point_change_eV": 0.01, "prefactor_THz": {"100 °C": 3.0, "250 °C": 3.6, "400 °C": 4.0}}], "rates": {"100 °C": {"prefactor_THz": 470.0, "log10_of_the_rate_per_second": {"r²SCAN": 1.6, "HSE06": 2.1, "DD-PBE0": 2.1, "HISS": 2.0, "HSE06, relaxed": 2.0}, "range_in_decades": 0.6, "H's_rate_over_D's": 1.1}, "250 °C": {"prefactor_THz": 190.0, "log10_of_the_rate_per_second": {"r²SCAN": 4.7, "HSE06": 5.1, "DD-PBE0": 5.1, "HISS": 5.0, "HSE06, relaxed": 5.1}, "range_in_decades": 0.4, "H's_rate_over_D's": 1.2}, "400 °C": {"prefactor_THz": 120.0, "log10_of_the_rate_per_second": {"r²SCAN": 6.5, "HSE06": 6.8, "DD-PBE0": 6.8, "HISS": 6.6, "HSE06, relaxed": 6.7}, "range_in_decades": 0.3, "H's_rate_over_D's": 1.2}}, "notes": ["Its rates, and H's over D's (in r²SCAN), count the other saddles given too, while the barrier and the prefactor beside them are those of r²SCAN's highest alone. A height over it is from single points at both saddles, as the search left them, with spin tested only at a narrow gap. Relaxed HSE06 takes HSE06's."]}, {"hop": "the proton moves to another O", "saddles_on_the_way": 2, "H_moves_Å": [4.35], "film's_change": {"furthest_move": "O by 1.24 Å", "move_over_0.5_Å": "1 O, 2 In and 2 Zn", "bonds_broken": "2 In–O and 3 Zn–O", "bonds_made": "3 In–O and 2 Zn–O"}, "saddle": {"its_unstable_mode_moves_most": "H", "hydrogen": [{"nearest_O_Å": 1.197, "next_O_Å": 1.24, "between_those_O_Å": 2.43, "nearest_O's_metals": "Zn at 1.99 Å (4 O), Zn at 2.01 Å (4 O), Zn at 2.06 Å (4 O)", "Bader_charge_e": 0.6}], "atoms_within_3.5_Å_of_the_moving_H_xyz": "H 0.00 0.00 0.00; O -0.56 -0.78 0.71; O 0.64 0.88 -0.59; Zn -0.76 -1.84 -0.97; In -1.07 2.01 0.52; Zn 0.91 -1.08 2.04; In 2.48 -0.18 -0.56; O 1.20 -1.72 -1.52; O -2.36 -0.97 -1.59; O -1.52 2.25 -1.53; O 2.70 -0.94 1.34; Zn -1.67 -2.03 1.92; In 0.56 2.10 -2.47; O 0.44 2.87 1.70; O -2.09 1.51 2.19; O 0.58 0.37 3.36", "imaginary_wavenumber_cm⁻¹": 828}, "end": {"hydrogen_is": "a hydroxyl", "hydrogen": [{"nearest_O_Å": 0.992, "next_O_Å": 1.72, "between_those_O_Å": 2.69, "nearest_O's_metals": "Zn at 2.01 Å (4 O), Zn at 2.02 Å (4 O), Zn at 2.05 Å (4 O)", "Bader_charge_e": 0.61}]}, "end_over_the_start_eV": {"r²SCAN": 0.33, "HSE06": 0.28, "DD-PBE0": 0.28, "HISS": 0.3, "HSE06, relaxed": 0.28}, "barrier_eV": {"r²SCAN": 0.97, "HSE06": 0.97, "DD-PBE0": 0.98, "HISS": 1.07, "HSE06, relaxed": 0.97}, "barrier's_range_across_methods": {"eV": 0.1, "percent_of_their_mean": 10}, "zero-point_change_eV": -0.13, "rates": {"100 °C": {"prefactor_THz": 580.0, "log10_of_the_rate_per_second": {"r²SCAN": 1.7, "HSE06": 1.6, "DD-PBE0": 1.5, "HISS": 0.3, "HSE06, relaxed": 1.6}, "range_in_decades": 1.4, "H's_rate_over_D's": 3.1}, "250 °C": {"prefactor_THz": 220.0, "log10_of_the_rate_per_second": {"r²SCAN": 5.0, "HSE06": 5.0, "DD-PBE0": 4.9, "HISS": 4.0, "HSE06, relaxed": 5.0}, "range_in_decades": 1.0, "H's_rate_over_D's": 2.4}, "400 °C": {"prefactor_THz": 130.0, "log10_of_the_rate_per_second": {"r²SCAN": 6.9, "HSE06": 6.8, "DD-PBE0": 6.8, "HISS": 6.1, "HSE06, relaxed": 6.9}, "range_in_decades": 0.8, "H's_rate_over_D's": 2.0}}}, {"hop": "the proton moves to another O", "saddles_on_the_way": 1, "H_moves_Å": [2.66], "film's_change": {"furthest_move": "O by 0.90 Å", "move_over_0.5_Å": "1 O, 1 In and 3 Zn", "bonds_broken": "1 In–O and 3 Zn–O", "bonds_made": "1 In–O and 3 Zn–O"}, "saddle": {"its_unstable_mode_moves_most": "H", "hydrogen": [{"nearest_O_Å": 1.187, "next_O_Å": 1.25, "between_those_O_Å": 2.36, "nearest_O's_metals": "Zn at 2.00 Å (5 O), Zn at 2.08 Å (4 O), In at 2.09 Å (5 O)", "Bader_charge_e": 0.6}], "atoms_within_3.5_Å_of_the_moving_H_xyz": "H 0.00 0.00 0.00; O 1.11 -0.38 0.17; O -0.95 0.76 0.26; Zn 0.93 1.69 0.08; In 0.35 -1.62 1.67; O 0.15 -1.41 -2.26; O 0.71 1.85 -1.84; Zn -2.09 0.15 1.72; O -1.56 -2.21 0.60; Zn 2.10 -1.32 -1.30; In -1.74 -1.82 -1.43; Zn -2.33 1.79 -0.55; Zn 0.10 0.36 -3.01; O -0.93 -0.83 3.11; O -3.07 -0.21 -1.41", "imaginary_wavenumber_cm⁻¹": 881}, "end": {"hydrogen_is": "a hydroxyl", "hydrogen": [{"nearest_O_Å": 1.013, "next_O_Å": 1.61, "between_those_O_Å": 2.6, "nearest_O's_metals": "Zn at 1.99 Å (4 O), Zn at 2.12 Å (4 O), In at 2.15 Å (5 O)", "Bader_charge_e": 0.61}]}, "end_over_the_start_eV": {"r²SCAN": 0.67, "HSE06": 0.65, "DD-PBE0": 0.65, "HISS": 0.69, "HSE06, relaxed": 0.64}, "barrier_eV": {"r²SCAN": 0.99, "HSE06": 1.05, "DD-PBE0": 1.05, "HISS": 1.3, "HSE06, relaxed": 1.05}, "barrier's_range_across_methods": {"eV": 0.31, "percent_of_their_mean": 28}, "zero-point_change_eV": -0.18, "rates": {"100 °C": {"prefactor_THz": 8600.0, "log10_of_the_rate_per_second": {"r²SCAN": 2.5, "HSE06": 1.8, "DD-PBE0": 1.7, "HISS": -1.6, "HSE06, relaxed": 1.8}, "range_in_decades": 4.1, "H's_rate_over_D's": 3.8}, "250 °C": {"prefactor_THz": 2300.0, "log10_of_the_rate_per_second": {"r²SCAN": 5.8, "HSE06": 5.3, "DD-PBE0": 5.2, "HISS": 2.8, "HSE06, relaxed": 5.2}, "range_in_decades": 2.9, "H's_rate_over_D's": 2.6}, "400 °C": {"prefactor_THz": 1200.0, "log10_of_the_rate_per_second": {"r²SCAN": 7.7, "HSE06": 7.2, "DD-PBE0": 7.2, "HISS": 5.4, "HSE06, relaxed": 7.2}, "range_in_decades": 2.3, "H's_rate_over_D's": 2.1}}, "notes": ["Its prefactor is unusually large, as the modes are much softer at the saddle. The harmonic rate may be too high."]}, {"hop": "the proton moves to another O", "saddles_on_the_way": 2, "at_the_highest": "a rearrangement on the way", "H_moves_Å": [3.3], "film's_change": {"furthest_move": "In by 0.99 Å", "move_over_0.5_Å": "2 In, 1 O and 1 Zn", "bonds_broken": "2 In–O and 1 Zn–O", "bonds_made": "3 In–O and 2 Zn–O"}, "saddle": {"its_unstable_mode_moves_most": "H", "hydrogen": [{"nearest_O_Å": 0.975, "next_O_Å": 1.97, "between_those_O_Å": 2.83, "nearest_O's_metals": "Zn at 1.94 Å (4 O), In at 2.11 Å (4 O), Zn at 2.11 Å (6 O)", "Bader_charge_e": 0.58}], "atoms_within_3.5_Å_of_the_moving_H_xyz": "H 0.00 0.00 0.00; O -0.49 -0.78 -0.31; O 0.33 1.92 -0.29; Zn -0.97 1.82 1.15; In -0.41 -0.26 -2.35; Zn -2.19 -0.80 0.62; In 2.12 0.54 1.17; O 0.43 0.71 2.40; O 2.11 -1.63 0.37; Zn 0.42 -2.67 -0.07; O -1.75 1.31 -2.19; O -2.36 0.56 2.02; O 1.52 0.18 -2.98; O 3.03 1.34 -0.48; O 0.14 -2.72 2.02; Zn -0.91 3.12 -1.24", "imaginary_wavenumber_cm⁻¹": 73}, "end": {"hydrogen_is": "a hydroxyl", "hydrogen": [{"nearest_O_Å": 0.971, "next_O_Å": 2.15, "between_those_O_Å": 3.0, "nearest_O's_metals": "Zn at 1.94 Å (4 O), In at 2.11 Å (5 O), Zn at 2.15 Å (6 O)", "Bader_charge_e": 0.6}]}, "end_over_the_start_eV": {"r²SCAN": 0.76, "HSE06": 0.79, "DD-PBE0": 0.79, "HISS": 0.87, "HSE06, relaxed": 0.79}, "barrier_eV": {"r²SCAN": 1.08, "HSE06": 1.13, "DD-PBE0": 1.13, "HISS": 1.21, "HSE06, relaxed": 1.13}, "barrier's_range_across_methods": {"eV": 0.12, "percent_of_their_mean": 11}, "zero-point_change_eV": -0.02, "rates": {"100 °C": {"prefactor_THz": 21.0, "log10_of_the_rate_per_second": {"r²SCAN": -1.3, "HSE06": -2.0, "DD-PBE0": -1.9, "HISS": -3.0, "HSE06, relaxed": -1.9}, "range_in_decades": 1.7, "H's_rate_over_D's": 0.9}, "250 °C": {"prefactor_THz": 23.0, "log10_of_the_rate_per_second": {"r²SCAN": 2.9, "HSE06": 2.5, "DD-PBE0": 2.5, "HISS": 1.7, "HSE06, relaxed": 2.5}, "range_in_decades": 1.2, "H's_rate_over_D's": 0.9}, "400 °C": {"prefactor_THz": 25.0, "log10_of_the_rate_per_second": {"r²SCAN": 5.3, "HSE06": 4.9, "DD-PBE0": 4.9, "HISS": 4.4, "HSE06, relaxed": 4.9}, "range_in_decades": 0.9, "H's_rate_over_D's": 0.9}}}], "notes": ["It also shifts to and from a neighbouring place, over less than 0.2 eV and with too low a barrier back to count as a hop."]}, {"charge": "−1", "start": {"hydrogen_is": "H on metal", "hydrogen": [{"nearest_O_Å": 2.409, "its_metals": "Zn at 1.83 Å (4 O), In at 1.89 Å (5 O), In at 2.28 Å (5 O)", "Bader_charge_e": -0.47}]}, "search": "22 relaxations at neighbouring places, 13 NEBs and 18 saddles", "ionising": "It can give electrons to the conduction band, as it becomes a hydroxyl. In r²SCAN the lowest such way found has its top 1.09 eV over the start. That is only an upper bound, and has no rate, since the band lies well over its true edge at this k-point.", "hops": [{"hop": "H moves among the metals", "saddles_on_the_way": 1, "at_the_highest": "a rearrangement on the way", "H_moves_Å": [2.69], "film's_change": {"furthest_move": "O by 0.90 Å", "move_over_0.5_Å": "2 O and 1 Zn", "bonds_broken": "1 Zn–O", "bonds_made": "1 In–O and 2 Zn–O"}, "saddle": {"its_unstable_mode_moves_most": "Zn", "hydrogen": [{"nearest_O_Å": 2.497, "its_metals": "Zn at 1.77 Å (4 O), In at 2.04 Å (5 O)", "Bader_charge_e": -0.46}], "atoms_within_3.5_Å_of_the_moving_H_xyz": "H 0.00 0.00 0.00; Zn -0.44 0.37 1.68; In -1.85 -0.55 -0.65; O -2.02 1.30 0.68; Zn 2.10 -1.16 -0.68; O 1.19 -0.37 -2.19; Zn 1.87 1.77 -0.66; O -1.60 -1.91 0.94; O 2.65 0.32 0.50; O 0.74 -1.07 2.39; O 0.29 2.31 -1.74; Zn -1.33 2.66 -0.50; In 0.18 -2.91 1.12; O -2.02 0.58 -2.53; O -1.70 -2.06 -2.13; O -0.29 2.17 2.67; Zn 2.50 -0.18 2.37", "imaginary_wavenumber_cm⁻¹": 68}, "end": {"hydrogen_is": "H on metal", "hydrogen": [{"nearest_O_Å": 2.469, "its_metals": "Zn at 1.68 Å (5 O), Zn at 1.75 Å (4 O)", "Bader_charge_e": -0.45}]}, "end_over_the_start_eV": {"r²SCAN": 0.32, "HSE06": 0.4, "DD-PBE0": 0.4, "HISS": 0.52, "HSE06, relaxed": 0.39}, "barrier_eV": {"r²SCAN": 0.54, "HSE06": 0.61, "DD-PBE0": 0.61, "HISS": 0.76, "HSE06, relaxed": 0.61}, "barrier's_range_across_methods": {"eV": 0.22, "percent_of_their_mean": 36}, "zero-point_change_eV": -0.07, "rates": {"100 °C": {"prefactor_THz": 11.0, "log10_of_the_rate_per_second": {"r²SCAN": 5.7, "HSE06": 4.8, "DD-PBE0": 4.9, "HISS": 2.7, "HSE06, relaxed": 4.8}, "range_in_decades": 3.0, "H's_rate_over_D's": 1.2}, "250 °C": {"prefactor_THz": 7.6, "log10_of_the_rate_per_second": {"r²SCAN": 7.7, "HSE06": 7.0, "DD-PBE0": 7.1, "HISS": 5.5, "HSE06, relaxed": 7.0}, "range_in_decades": 2.1, "H's_rate_over_D's": 1.1}, "400 °C": {"prefactor_THz": 6.5, "log10_of_the_rate_per_second": {"r²SCAN": 8.8, "HSE06": 8.3, "DD-PBE0": 8.3, "HISS": 7.1, "HSE06, relaxed": 8.2}, "range_in_decades": 1.7, "H's_rate_over_D's": 1.1}}}, {"hop": "H moves among the metals", "saddles_on_the_way": 1, "H_moves_Å": [3.38], "film's_change": {"furthest_move": "Zn by 0.78 Å", "move_over_0.5_Å": "1 Zn and 1 O", "bonds_broken": "1 In–O and 2 Zn–O", "bonds_made": "1 In–O and 1 Zn–O"}, "saddle": {"its_unstable_mode_moves_most": "H", "hydrogen": [{"nearest_O_Å": 2.012, "its_metals": "Zn at 1.60 Å (4 O), Zn at 1.67 Å (5 O)", "Bader_charge_e": -0.35}], "atoms_within_3.5_Å_of_the_moving_H_xyz": "H 0.00 0.00 0.00; Zn 0.69 1.09 0.94; Zn -0.94 0.47 -1.29; O -1.06 -1.62 -0.55; O 0.65 -0.66 2.05; Zn 0.44 -2.25 0.70; O -0.28 2.34 -0.47; O 2.50 1.21 -0.01; O 0.82 0.71 -2.56; Zn 2.96 -0.55 -0.60; In -1.30 -0.53 2.78; O -3.11 0.32 -0.51; O 2.19 -2.31 -0.41; Zn -2.95 -1.56 -0.01; In 1.71 2.49 -1.54", "imaginary_wavenumber_cm⁻¹": 404}, "end": {"hydrogen_is": "H on metal", "hydrogen": [{"nearest_O_Å": 2.379, "its_metals": "Zn at 1.71 Å (3 O), Zn at 1.72 Å (4 O)", "Bader_charge_e": -0.42}]}, "end_over_the_start_eV": {"r²SCAN": 1.08, "HSE06": 1.1, "DD-PBE0": 1.11, "HISS": 1.14, "HSE06, relaxed": 1.08}, "barrier_eV": {"r²SCAN": 1.52, "HSE06": 1.61, "DD-PBE0": 1.62, "HISS": 1.77, "HSE06, relaxed": 1.59}, "barrier's_range_across_methods": {"eV": 0.25, "percent_of_their_mean": 16}, "zero-point_change_eV": -0.03, "rates": {"100 °C": {"prefactor_THz": 32.0, "log10_of_the_rate_per_second": {"HSE06": -8.3, "DD-PBE0": -8.4, "HISS": -10.4, "HSE06, relaxed": -7.9}, "range_in_decades": 2.5, "H's_rate_over_D's": 1.1}, "250 °C": {"prefactor_THz": 33.0, "log10_of_the_rate_per_second": {"HSE06": -2.0, "DD-PBE0": -2.1, "HISS": -3.6, "HSE06, relaxed": -1.8}, "range_in_decades": 1.8, "H's_rate_over_D's": 1.2}, "400 °C": {"prefactor_THz": 34.0, "log10_of_the_rate_per_second": {"HSE06": 1.5, "DD-PBE0": 1.4, "HISS": 0.3, "HSE06, relaxed": 1.6}, "range_in_decades": 1.4, "H's_rate_over_D's": 1.2}}, "notes": ["At the saddle, in r²SCAN, the highest filled level lies over the conduction edge or within 0.3 eV of it, so in a larger cell the band may take its electrons.", "At the end, in r²SCAN, the highest filled level lies over the conduction edge or within 0.3 eV of it, so in a larger cell the band may take its electrons."]}]}], "note_on_the_runs": "A run of rough relaxations has up to four, with the time of all and the steps of the longest.", "run_times": ["rough r²SCAN relaxations of a search, in our DFT code, 15 runs (157 atoms): 114 to 775 s each on 4 vCPUs (AMD EPYC, Intel Xeon).", "rough r²SCAN bands, with their saddles and descents, in our DFT code, 39 runs (157 atoms): 119 to 3,003 s each on 8 vCPUs (AMD EPYC, Intel Xeon).", "rough r²SCAN bands, with their saddles and descents, in our DFT code, 39 runs (157 atoms): 133 to 9,071 s each on 4 vCPUs (AMD EPYC, Intel Xeon).", "a rough r²SCAN saddle and its descents, in our DFT code (157 atoms): 411 s on 4 vCPUs (Intel Xeon).", "r²SCAN saddle search and single point, in our DFT code, 7 runs (157 atoms): 180 to 804 s each on 8 vCPUs (AMD EPYC, AMD EPYC 9755, Intel Xeon).", "single points in HSE06, DD-PBE0, HISS, with the search for lower states, in our DFT code, 12 runs (157 atoms): 39 to 99 s each on one H100.", "HSE06 saddle search and single point, in our DFT code, 6 runs (157 atoms): 25 to 35 s each on one H100.", "r²SCAN relaxation and single point, in our DFT code, 6 runs (157 atoms): 142 to 318 s each on 8 vCPUs (AMD EPYC, AMD EPYC 9755).", "HSE06 relaxation and single point, in our DFT code, 6 runs (157 atoms): 20 to 31 s each on one H100.", "the whole cell's rough r²SCAN force constants, by finite differences, in our DFT code, 10 runs (157 atoms): 154 to 206 s each on one H100.", "single points in r²SCAN, HSE06, DD-PBE0, HISS, with the search for lower states, in our DFT code, 3 runs (157 atoms): 40 to 47 s each on one H100."]}